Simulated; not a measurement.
{"formula": "CaZrGeO5", "space_group": "P-1", "property": "point defect", "of": {"defect": "Sb on Ge's site"}, "method": {"name": "r²SCAN supercell at one k-point, searched from several starting structures in PBEsol, relaxed in VASP, given its energies by single points in our DFT code, corrected for its size, and set against HSE06's band edges", "program": "VASP 6.6.1 for the supercells' structures, with our DFT code for their energies, our DFT code for the band edges and the permittivity, and pydefect 0.10.1 for the correction", "known_error": "Twenty donors' levels were 0.15 eV from measured ones on average, but the seven deeper than 0.1 eV were 0.4 off and the worst 1.4; formation energies were 0.5 eV off for Schottky and Frenkel pairs, nearly all in halides, and a like calculation of neutral oxygen vacancies was 0.8 eV off. All those tests but the oxygen vacancies' had VASP's energies for the supercells, and not our DFT code's. The cells weren't relaxed again in our DFT code, which would usually change the energies only slightly. A capture's relaxation and emission peak are more sensitive to that."}, "notes": ["Charges from +1 to −1 were calculated, in a supercell of 80 atoms whose images lie 10.5 Å apart. There, at one mean-value k-point, away from Γ, VASP relaxed 13 defect structures with PBEsol, and then, with r²SCAN, the best at each charge that the defect held. A relaxation stops, often at its first step in the second functional, once it is predicted to gain under 4 meV more in the first or 8 meV in the second, and that gain is counted. One that runs out of steps may have up to 50 meV left. The size correction (after Kumagai and Oba) uses a static permittivity of 13 to 20 by axis.", "The remaining notes are on the crystal's structure and ground state.", "The gap in r²SCAN is typically 20 to 30% too narrow, by our tests."], "caution": "Some of these results are doubtful; see the notes after them.", "values": {"host_band_gap_eV": 5.67, "stable_charges": [1, -1], "transition_levels": [{"charges": "+1/-1", "above_valence_band_eV": 3.42, "below_conduction_band_eV": 2.24}], "formation_energy_with_fermi_level_at_valence_band_top_eV": {"+1": -1.55, "0": 2.15, "-1": 5.29}, "formation_energy_with_fermi_level_in_mid_gap_eV": 1.28, "growth_for_these_energies": {"favours_the_defect": "most", "chemical_potentials_from_elements_at_0_K_eV": {"Sb": 0.0, "Ge": -0.91}, "in_equilibrium_with": ["the phases into which the crystal would decompose, in its place", "elemental Sb", "solid CaGeO₃ from the Materials Project", "solid Ca₂GeO₄ from the Materials Project", "solid Ca₂Sb₂O₇ from the Materials Project"]}, "capture_of_a_carrier": {"charge_before": -1, "captures": "hole", "zero_phonon_line_eV": 3.14, "relaxation_energy_eV": null, "mean_phonon_energy_meV": null, "huang_rhys_factor": null, "classical_barrier_to_nonradiative_capture_eV": null, "emission_peak_if_radiative_eV": null, "emission_width_at_300_K_eV": null}}, "structure": {"cell": {"a": 5.579, "b": 5.79, "c": 7.469, "alpha": 104.42, "beta": 101.78, "gamma": 107.29}, "sites": [["Ca", "2i", 0.3462, 0.6811, 0.2052], ["Zr", "1a", 0, 0, 0], ["Zr", "1b", 0, 0, 0.5], ["Ge", "2i", 0.3148, 0.6747, 0.7508], ["O", "2i", 0.0734, 0.6627, 0.8728], ["O", "2i", 0.1028, 0.9303, 0.2509], ["O", "2i", 0.2829, 0.3748, 0.6045], ["O", "2i", 0.3112, 0.891, 0.6251], ["O", "2i", 0.3975, 0.2459, 0.0567]], "relaxed_in": "r²SCAN", "starting_structure": "a calculated one from the Materials Project"}, "ground_state": {"method": "r²SCAN", "program": "our DFT code", "energy_above_hull_meV_per_atom": 10, "magnetic_order": "none"}, "notes_on_the_results": {"notes": ["Aligned by the mean electrostatic potential, HSE06's valence-band top lies 0.77 eV below r²SCAN's, and its conduction-band bottom 0.36 eV above r²SCAN's, whose gap is 4.54 eV with the supercell's settings. Unless it is said below, a deep level stays put while those edges move, so its depth changes by that edge's shift.", "The formation energies and levels are from single points in our DFT code with r²SCAN, at the same k-point, on the structures that VASP relaxed: the perfect cell's and the defect's at charges of +1, 0 and −1. The elements' energies are our DFT code's too, as the chemical potentials are. The structures, the spins, the orbitals that decide which states count and the relaxation that follows a capture are VASP's. So are r²SCAN's own gap and band edges above, and the energy by which the perfect crystal traps a carrier, which therefore compares only roughly with the energies here.", "The level (+1/−1) takes more than one electron at once (negative U), and there the charge 0 lies 0.28 eV higher.", "At a charge of +1, it has 5 O at 1.89 to 2.14 Å, where Ge had 4 O at 1.74 to 1.77 Å, and lies 0.5 Å off the site, and one O atom has moved 0.8 Å towards the defect's site. At a charge of −1, it has 4 O at 1.95 to 2.12 Å, where Ge had 4 O at 1.74 to 1.77 Å, and lies 0.4 Å off the site, and one O atom has moved 1.7 Å off its site.", "These energies put the crystal 10 meV per atom above its competing phases of other formulas, which is within the functional's error, so it is taken as level with them, which narrows the chemical potentials' range or fixes them.", "At a charge of −1 the defect can capture a hole from the valence-band top, which frees 3.14 eV. The energy that the atoms then give to phonons is uncertain, since before they move the captured carrier may lie partly in a band, so it isn't given, and nor is what follows from it. Any error in HSE06's gap passes into these energies. This capture is at the level (0/−1), 3.14 eV above the valence-band top and 2.52 eV below the conduction-band bottom. That isn't among the levels above, since the state at a charge of 0 misses being stable by 0.28 eV where it comes nearest. In that state, with one unpaired electron and 77% of the atoms' spin on one Sb and two O, it has 4 O at 1.92 to 2.02 Å, where Ge had 4 O at 1.74 to 1.77 Å, and lies 0.3 Å off the site, and one O atom has moved 0.7 Å off its site. The hole is taken from its band's edge, though by this method it first traps itself in this crystal, by 1.11 eV, which would lower the zero-phonon line by as much.", "O₂ is taken as no richer than at 1000 K and 1 bar, and all else is at 0 K. With the Fermi level less than 1.55 eV above the valence-band top, or less than 0.38 eV below the conduction-band bottom, its energy is below zero, so it would form until it had pushed the Fermi level back.", "Only the nearest neighbours are listed, so longer bonds may be left out. HSE06 often makes so wide a gap too narrow, by a few tenths of an eV or, in the widest, by over 2 eV, so levels may lie further from one edge or both than is given, and one just inside the true gap may be missed. The edges' error also passes into the formation energies of charged states, and of those with a shallow or localised carrier."]}, "run_times": {"this_property": ["Our DFT code, r²SCAN single point, 5 runs: from 13 s (16 atoms, 48 k-points) to 1.9 min (80 atoms, 1 k-point, spin-polarised) on 4 vCPUs, summing to 5.2 min.", "Our DFT code, HSE06 single point with band energies (16 atoms, 36 k-points, bands at 2 k-points): 76 s on 16 vCPUs (AMD EPYC).", "Our DFT code, r²SCAN single point with band energies (16 atoms, 120 k-points, bands at 4 k-points): 9 s on 16 vCPUs (AMD EPYC).", "Our DFT code, r²SCAN DFPT Γ-point phonons, permittivity and Born charges with their ground state (16 atoms, 48 k-points, further k-points of its own for the field's response): 41 s on 16 vCPUs (AMD EPYC).", "pydefect, finite-size charge corrections, 12 runs: 2 to 3 s each on 4 vCPUs (AMD EPYC), summing to 32 s.", "Its runs, timed or not, include those on the perfect crystal, and any on an element, but not those behind its hull of competing phases."]}}